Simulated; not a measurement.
{"formula": "Cs2NpS2Cl2", "space_group": "I4/mmm", "property": "refractive index and optical absorption", "method": {"name": "r²SCAN+rVV10 by independent particles, moved to HSE06's gap, without excitons, local fields, phonons or spin–orbit coupling", "program": "dft", "known_error": "We have no test on magnets, and in our tests on 54 other crystals with direct gaps over 1.2 eV, it missed the refractive index measured below the gap by 3% on average."}, "notes": ["In a magnet one shift for all transitions is crude, and those within an ion's own shell, which colour many such crystals, are missing. With Np, spin–orbit coupling could lower the edge by anything from almost nothing to about 1.2 eV, and no value from this spectrum is corrected for that. If p, d or f levels of Np form a band edge, spin–orbit coupling mixes them, which can brighten a weak or forbidden transition, though not one that parity forbids, and can shrink the spread between polarisations. r²SCAN+rVV10 misplaces the f levels of Np, so the transitions from or to them are unreliable.", "Spin–orbit coupling, which is left out, splits a partly filled f shell, and may change the gap and this spectrum markedly.", "The onsets share the error of HSE06's gap. We have no test on such magnets, and in our tests on four magnetic dioxides of actinides HSE06 missed the measured gap by 0.3 eV on average.", "The remaining notes are on the crystal's structure and ground state.", "A partly filled 5f shell has several states in r²SCAN, and a calculation can end in one that is up to 0.1 eV per atom above the lowest, with another gap and another ranking of the magnetic orders.", "The ground state's moments on neptunium are the spins alone, without the orbital moments that spin–orbit coupling brings. The real moments on neptunium, and their order, may be quite different, or they may vanish.", "r²SCAN puts the filled 5f levels of neptunium too high and the empty ones too low, so the real gap may be much wider than r²SCAN's.", "r²SCAN+rVV10 can choose the wrong magnetic order, or give one to a crystal that really has none."], "caution": "Some of these results are doubtful; see the notes after them.", "values": {"refractive_index_at_long_wavelengths": 2.06, "electronic_permittivity": 4.25, "refractive_index_at_589_nm": 2.05, "refractive_index_at_589_nm_by_polarisation": {"across c": 2.13, "along c": 1.89}, "birefringence_at_long_wavelengths": 0.334, "birefringence_at_589_nm": 0.313, "abbe_number": null, "onset_of_direct_absorption_at_1_per_μm_eV": 1.75, "onset_above_band_gap_eV": 0.0, "onset_of_direct_absorption_at_10_per_μm_eV": 2.37, "direct_absorption_at_589_nm_per_μm": 5.7, "efficiency_of_an_ideal_solar_cell_0.5_μm_thick_by_direct_absorption_percent": 27.0}, "structure": {"cell": {"a": 5.261, "c": 17.358}, "sites": [["Cs", "4e", 0, 0, 0.358], ["Np", "2a", 0, 0, 0], ["S", "4c", 0, 0.5, 0], ["Cl", "4e", 0, 0, 0.1574]], "relaxed_in": "r²SCAN+rVV10", "starting_structure": "a calculated one from the Alexandria database"}, "ground_state": {"method": "r²SCAN+rVV10", "program": "dft", "energy_above_hull_meV_per_atom": 53, "magnetic_order": "antiferromagnetic", "kind_of_order_is_decided_in_this_method": false}, "notes_on_the_results": {"notes": ["Every transition is moved up by 0.77 eV, which makes the least direct gap 1.75 eV, as in HSE06. That is also its band gap.", "The transition across r²SCAN+rVV10's least direct gap is weak: its Kane energy 2|p|²/m is 0.25 eV, as a mean over polarisations (0.38 across c and 0.00 along c). No transition at that point up to 3.0 eV higher has a mean Kane energy of 1 eV.", "Some polarisation reaches 1 per μm at 1.75 eV, and at 3.16 eV all of them do, a spread of 1.41 eV. By axis, it is first reached at 1.75 eV across c and 3.16 eV along c.", "Up to 9 eV, the mean ε₂, smoothed by 0.1 eV, has 5 peaks, of which the lowest in energy and the most prominent are 1.3 at 2.0 eV, 1.7 at 2.4 eV, 3.0 at 4.2 eV and 4.2 at 8.4 eV.", "Light of 589 nm lies above the direct gap, so the index there is the real part of a complex one, which we haven't tested and which can change fast with the wavelength. The mean index doesn't rise from 656 nm to 486, where it is 2.29 and 1.83, so it has no Abbe number.", "Sunlight (AM1.5G) offers 21.2 mA/cm² above the band gap of 1.75 eV, of which a film 500 nm thick on a mirror, with no reflection at its front, absorbs 20.3. With only the radiative loss of a perfect absorber with that gap, a film's efficiency would be 27.0%.", "The order of its spins splits polarisations that the given structure makes alike, so the spread of the onsets is unsure, and the birefringence may owe something to that order.", "The remaining notes are on the crystal's structure and ground state.", "The magnetic order is undecided, since the states that were compared may fill their orbitals differently."]}, "run_times": {"this_property": ["HSE06 single point with band energies, 2 runs (14 atoms, 16 k-points, bands at 3 k-points, spin-polarised): 4.0 to 9.4 min each on 16 vCPUs (Intel Xeon).", "PBEsol+U single point, 3 runs (14 atoms, 9 k-points, spin-polarised): 16 s to 1.8 min each on 4 vCPUs (Intel Xeon), summing to 2.3 min.", "PBEsol+U search for the lowest filling of the orbitals (14 atoms, 9 k-points, spin-polarised, light settings): 2.6 min on 4 vCPUs (Intel Xeon).", "r²SCAN+rVV10 single point with independent-particle optics, 2 runs (14 atoms, 96 k-points, spin-polarised): 3.6 min (1 k-point for the optics, 48 empty bands) and 24 min (107 empty bands, k·p interpolation between the k-points) on 16 vCPUs (Intel Xeon).", "Together these used 11 vCPU-hours."]}}